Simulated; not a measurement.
{"formula": "La8Zn2Si", "space_group": "C2/m", "property": "plasma frequency and Fermi velocity", "method": {"name": "r²SCAN", "program": "The DFT code and BoltzTraP2 26.3.1", "known_error": "In our tests on 28 metals, its plasma frequencies missed the measured ones by 13% in the median and were mostly too high, most of all in the magnets Fe and FeSn, at 1.7 and 2.6 times the measured."}, "notes": ["BoltzTraP2 interpolated the bands from 4016 irreducible k-points. The sums over the Fermi surface are at 300 K, without spin–orbit coupling. The plasma frequency is Drude's, unscreened. All electrons are taken to have one mean free path λ, which isn't calculated. Correlations that make electrons heavier are left out."], "structure": {"cell": {"a": 19.139, "b": 5.218, "c": 7.293, "beta": 112.1}, "sites": [["La", "4i", 0.0881, 0, 0.4603], ["La", "4i", 0.1681, 0, 0.9947], ["La", "4i", 0.3002, 0, 0.6685], ["La", "4i", 0.4853, 0, 0.2208], ["Zn", "4i", 0.332, 0, 0.2874], ["Si", "2a", 0, 0, 0]], "relaxed_in": "r²SCAN", "starting_structure": "a calculated one from the Alexandria database"}, "values": {"plasma_frequency_eV": 2.16, "rms_fermi_velocity_1e5_m_per_s": 2.38, "resistivity_times_mean_free_path_1e-16_ohm_m2": 27.9, "lowest_plasma_frequency_eV": 1.91, "highest_plasma_frequency_eV": 2.46, "resistivity_times_mean_free_path_along_best_axis_1e-16_ohm_m2": 23.8, "resistivity_times_mean_free_path_along_worst_axis_1e-16_ohm_m2": 31.5}, "ground_state": {"method": "r²SCAN", "program": "dft", "energy_above_hull_meV_per_atom": 50, "magnetic_order": "none"}, "notes_on_the_results": {"notes": ["The plasma frequency is 2.46 eV at 8° from the normal to the bc plane, 2.08 at 8° from c and 1.91 along b, with a root mean square of 2.16. On their own k-mesh, these sums have 0.97 states per eV and atom at the Fermi level.", "The resistivity times λ is 23.8 × 10⁻¹⁶ Ω m² at 11° from the normal to the bc plane, 29.7 at 11° from c and 31.5 along b, with a harmonic mean of 27.9."]}, "run_times": {"this_property": ["r²SCAN single point with band energies, 11 runs (11 atoms, 144 k-points): from 16 s (bands at 70 k-points) to 85 s (bands at 1,338 k-points) on 16 vCPUs, summing to 8.2 min.", "BoltzTraP2, band interpolation and Boltzmann transport, 4 runs (11 atoms, 9 bands): from 3 s (70 irreducible k-points) to 8 s (1,352 irreducible k-points) on 4 vCPUs (AMD EPYC), summing to 18 s.", "BoltzTraP2, band interpolation and Boltzmann transport (11 atoms, 9 bands, 4,016 irreducible k-points): 51 s on 32 vCPUs (AMD EPYC).", "Together these used 2.7 vCPU-hours."]}}